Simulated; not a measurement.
{"formula": "YInAl", "space_group": "P-6m2", "property": "plasma frequency and Fermi velocity", "method": {"name": "r²SCAN", "program": "The DFT code and BoltzTraP2 26.3.1", "known_error": "In our tests on 28 metals, its plasma frequencies missed the measured ones by 13% in the median and were mostly too high, most of all in the magnets Fe and FeSn, at 1.7 and 2.6 times the measured."}, "notes": ["BoltzTraP2 interpolated the bands from 240 irreducible k-points. The sums over the Fermi surface are at 300 K, without spin–orbit coupling. The plasma frequency is Drude's, unscreened. All electrons are taken to have one mean free path λ, which isn't calculated. Correlations that make electrons heavier are left out."], "values": {"plasma_frequency_eV": 4.55, "rms_fermi_velocity_1e5_m_per_s": 6.89, "resistivity_times_mean_free_path_1e-16_ohm_m2": 17.6, "lowest_plasma_frequency_eV": 3.95, "highest_plasma_frequency_eV": 5.55, "resistivity_times_mean_free_path_along_best_axis_1e-16_ohm_m2": 13.0, "resistivity_times_mean_free_path_along_worst_axis_1e-16_ohm_m2": 21.4}, "structure": {"cell": {"a": 4.692, "c": 3.613}, "sites": [["Y", "1a", 0, 0, 0], ["In", "1d", "1/3", "2/3", 0.5], ["Al", "1f", "2/3", "1/3", 0.5]], "relaxed_in": "r²SCAN", "starting_structure": "a calculated one from the Alexandria database"}, "ground_state": {"method": "r²SCAN", "program": "dft", "energy_above_hull_meV_per_atom": 56, "magnetic_order": "none"}, "notes_on_the_results": {"notes": ["The plasma frequency is 3.95 eV in the ab plane and 5.55 along c, with a root mean square of 4.55. On their own k-mesh, these sums have 0.38 states per eV and atom at the Fermi level.", "The resistivity times λ is 21.4 × 10⁻¹⁶ Ω m² in the ab plane and 13.0 along c, with a harmonic mean of 17.6."]}, "run_times": {"this_property": ["r²SCAN single point with band energies, 3 runs (3 atoms, 891 k-points): from 7 s (bands at 320 k-points) to 18 s (bands at 240 k-points) on 4 vCPUs, summing to 40 s.", "BoltzTraP2, band interpolation and Boltzmann transport, 2 runs (3 atoms, 4 bands): 7 s (98 irreducible k-points) and 8 s (240 irreducible k-points) on 4 vCPUs (AMD EPYC).", "Together these used 3.7 vCPU-minutes."]}}